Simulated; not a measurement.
{"formula": "Ag2ZnIn", "space_group": "P4/mmm", "property": "Bader charges", "method": {"name": "r²SCAN, with Bader's analysis of the density", "program": "our DFT code", "known_error": "In our tests on over 100 crystals, our DFT code's and VASP's mean charges of an element differed by 0.01 e in the median, and by about 0.3 e at most, in perchlorates, where our DFT code's match a calculation with all the electrons."}, "notes": ["A Bader charge is not an oxidation state: in a salt it's usually smaller, and in an alloy it also counts how the atoms share the space.", "Our own script averages the atoms' charges, and gives any maximum of the density on a bond between two like atoms of a non-metal or metalloid to those atoms.", "Electrons between the atoms, as in an electride, count as an atom's unless the density has a maximum there."], "structure": {"cell": {"a": 3.241, "c": 6.79}, "sites": [["Ag", "2g", 0, 0, 0.2164], ["Zn", "1c", 0.5, 0.5, 0], ["In", "1d", 0.5, 0.5, 0.5]], "relaxed_in": "r²SCAN", "starting_structure": "a calculated one from the Alexandria database"}, "values": {"mean_charges_e": {"Ag": -0.28, "Zn": 0.33, "In": 0.24}, "mean_basin_volumes_Å3": {"Ag": 18.8, "Zn": 13.4, "In": 20.3}}, "ground_state": {"method": "r²SCAN", "program": "our DFT code", "energy_above_hull_meV_per_atom": 53, "magnetic_order": "none"}, "run_times": {"this_property": ["Our DFT code, r²SCAN single point with Bader charges (4 atoms, 2,904 k-points): 15 s on 4 vCPUs (AMD EPYC)."]}}